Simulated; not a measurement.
{"property": "core-level binding energies and their shifts (XPS)", "surface": "bare β-Si₃N₄(0001)", "species": "BCl3 (boron trichloride), adsorbed whole. Its B is bonded to 1 N of the surface; 3 of its Cl are each bonded to 1 Si of the surface.", "structure_from": "r²SCAN+rVV10 in our DFT code relaxed it, after a search with a learned potential. It's the lowest structure found in which the adsorbate stays whole, but the search also met a lower product of a reaction. In that functional it lies at -1.81 eV from the clean slab and the free adsorbate.", "series": ["Core levels after adsorption of chlorinating gases on bare β-Si₃N₄(0001), changing the gas", "Core levels after adsorption of BCl3 on β-Si₃N₄(0001), changing how the surface is ended"], "slab": "The slab was cut from the bulk crystal, with five atomic planes. Its lowest layers are held at the bulk's places, and their cut bonds are capped with H. Its top was annealed with the learned potential PET-MAD-S 1.6, and r²SCAN+rVV10 then chose among several forms. Here its cell has 45 Si, 60 N, 18 H, B and 3 Cl in all, on 1.50 nm², which makes 0.67 of the added species per nm². This is the cleaved face, whose threefold Si and twofold N atoms have states in the gap. The crystal's own narrow channels run straight through the slab, to its held back. The clean face is metastable, as a rearranged form of a slab of 123 atoms lies about 1.5 eV lower in r²SCAN+rVV10.", "definition": "A binding energy is the energy that takes one electron out of that atom's core shell, with the other electrons relaxed and the nuclei held, as in the main line of an X-ray photoelectron spectrum (XPS). It counts from the clean face's vacuum level, with the substrate's own lines held where they are on the clean face, as spectra are aligned in practice. A measured spectrum counts from the sample's Fermi level, and so lies several eV lower, so it's the distances between the lines here, the substrate's included, that compare with one. A shift is this line less the other, so that a positive one is a higher binding energy. Its initial-state part is the change in the depth of the shell's Kohn–Sham level without a hole, and its final-state part is the rest, which is negative where the hole is better screened. Satellites, multiplets and vibrations are left out.", "method": "Plane-wave PAW DFT in VASP 6.6.1, in r²SCAN, HSE06 and PBEsol, all on that one structure, with a cutoff of 450 eV, real-space projectors, Gaussian smearing of 0.05 eV, the Γ point, and the Coulomb kernel cut off across the vacuum. The PAW files are Si_GW, N_GW, H, B and Cl_GW. Each energy is the difference of two self-consistent total energies, with and without the hole (ΔSCF). The hole is spherical and has no spin, and the rest of the core is frozen. The runs have no spin. The electron leaves the slab. Our own classical correction turns the thin slab, with a hole in every cell, into a thick solid with one hole. It treats the hole as a charge in a layered dielectric (after Komsa and Pasquarello, Phys. Rev. Lett. 110, 095505, 2013), whose permittivity is the slab's own answer to a field in r²SCAN. With a hole the bands' fillings are held, with few or no empty bands, so VASP's warnings of too few bands and of their order are expected. The energy is minimised until a step gains under 3 meV, or for at most 16 steps (twice, if those still gain over 30), in PBEsol from the ground state's orbitals, and then in each other functional from the last one's. That aims at the state which grows out of the ground state, though where the hole pulls an empty level down, electrons can drift into it. Charges are Bader's, from critic2, and count the hole's own. They're only a rough guide to a shift, since a hole makes its atom's basin swell, and the border between two atoms of one element moves easily. So a species' gain of Bader electrons overstates what the hole draws from the slab, most of all where its atom is bonded to the surface. A bond here is a distance within about 0.4 Å of the sum of two covalent radii.", "scale": "The calculation gives only differences, so each functional is made to match one measured line of each element, which no shift depends on: B 1s at 199.98 eV in BCl3 gas (as given by Beach, 1985); Cl 2p3/2 at 207.39 eV in HCl gas (as given by Beach, 1985); Si 2p3/2 at 107.1 eV in SiH4 gas (our estimate from the 107.3 eV that Ozaki et al., 2016 give for Si 2p, which we take for the doublet's centre); N 1s at 405.52 eV in NH3 gas (as given by Jana and Herbert, 2023).", "known_errors": "Our lab check was on OH, water and small molecules on oxides, half of them on TiO₂. r²SCAN missed 14 measured shifts between two lines of one element in one sample by 0.30 eV on average, or 11% of their mean size (HSE06 by 0.31 eV and PBEsol by 0.29 eV), and by 1.1 at most, and had the right sign in 14 of the 14 of 0.2 eV or more. It missed 4 distances between lines of unlike elements by 0.34 eV on average, or 0.16% (HSE06 by 0.26 eV and PBEsol by 0.53 eV), and by 0.5 at most. That met our own marks. It had no case like this one, with such a species on this sort of substrate, so these values' errors may be larger. On the molecules by which we chose the PAW files, r²SCAN's shifts differed on average from those of all-electron PySCF, whose whole core relaxes, by 0.10 eV for B (3%; 5 molecules; 0.12 eV in the final-state part alone), 0.09 eV for Cl (3%; 7 molecules; 0.03 eV in the final-state part alone), 0.18 eV for Si (7%; 6 molecules; 0.11 eV in the final-state part alone) and 0.04 eV for N (1%; 8 molecules; 0.02 eV in the final-state part alone). In tests on a few insulators and semiconductors, a line moved by 0.03 eV on average and 0.16 at most with the holes twice as far apart, at the same coverage (21 holes, in PBEsol); by 0.03 eV on average and 0.10 at most with a thicker slab (9 holes, in PBEsol); by 0.01 eV on average and 0.08 at most with a finer k-mesh (15 holes, in PBEsol); by 0.03 eV on average and 0.13 at most with a cutoff of 600 eV and exact projectors (9 holes, in r²SCAN). Between our thin slabs of one compound, the distance of the substrate's own lines from each other varies by up to about 0.4 eV (0.7 in SrTiO₃). No shift of a surface species from a free molecule was checked against measurements, and such a one also has the error of the face's vacuum level. The lines are for this coverage, and include the field of the species in the other cells. In three PBEsol tests outside metals, a quarter of the coverage moved a line by 0.14 to 0.37 eV, or 14 to 27% of the species' change to the vacuum level. A line also depends on its structure: bonds 0.02 Å shorter moved one molecule's Hf 4f by 0.22 eV.", "substrate": {"about": "Its own lines are of a hole on one atom near the clean slab's middle, which is only 3 Å under its outermost atoms, moved by their initial-state shifts to the mean of that element's atoms there.", "binding_energy_eV": {"Si 2p3/2": {"r²SCAN": 106.81, "HSE06": 106.81, "PBEsol": 106.73}, "N 1s": {"r²SCAN": 402.64, "HSE06": 402.66, "PBEsol": 402.81}}, "standard_deviation_of_those_atoms'_levels_in_r²SCAN_eV": {"Si": 0.15, "N": 0.25}, "electronic_permittivity_in_the_slab's_middle_in_r²SCAN": 4.3, "change_of_the_vacuum_level_from_the_clean_face's_in_r²SCAN_eV": -0.61}, "lines": [{"line": "B 1s", "atom": "B1", "which_is": "B in BCl3, bonded to 3 Cl, and to N of the surface", "atoms_like_it_with_itself": 1, "bond_lengths_ang": {"Cl": [1.88, 1.89, 1.89], "surface N": [1.51]}, "height_over_the_clean_face's_outermost_heavy_atom_ang": 1.4, "doubt": "Its energy was slow to settle, probably as electrons drifted into a level that the hole pulls down. So every functional's value may include some or all of that transfer, and a measured line may be split, or lie higher. ", "binding_energy_eV": {"r²SCAN": 199.64, "HSE06": 199.61, "PBEsol": 199.63}, "shifts": [{"from": "free BCl3's B bonded to 3 Cl", "eV": {"r²SCAN": -0.34, "HSE06": -0.37, "PBEsol": -0.35}, "initial-state_part_in_r²SCAN_eV": 1.34, "final-state_part_in_r²SCAN_eV": -1.68}], "in_r²SCAN": {"bader_charge_without_and_with_the_hole_e": [2.07, 0.71], "species'_gain_of_bader_electrons_with_the_hole": 0.77, "correction_for_the_hole's_images_already_included_eV": 2.04}}, {"line": "Cl 2p3/2", "atom": "Cl2", "which_is": "Cl in BCl3, bonded to B, and to Si of the surface", "atoms_like_it_with_itself": 3, "bond_lengths_ang": {"B": [1.89], "surface Si": [2.37]}, "height_over_the_clean_face's_outermost_heavy_atom_ang": 1.9, "binding_energy_eV": {"r²SCAN": 206.71, "HSE06": 206.72, "PBEsol": 206.66}, "shifts": [{"from": "free BCl3's Cl bonded to B", "eV": {"r²SCAN": -0.16, "HSE06": -0.17, "PBEsol": -0.21}, "initial-state_part_in_r²SCAN_eV": 1.61, "final-state_part_in_r²SCAN_eV": -1.77}], "in_r²SCAN": {"bader_charge_without_and_with_the_hole_e": [-0.67, 0.01], "species'_gain_of_bader_electrons_with_the_hole": 0.23, "correction_for_the_hole's_images_already_included_eV": 2.07}}, {"line": "Si 2p3/2", "atom": "Si3", "which_is": "surface Si bonded to 3 N, and to Cl of the species", "atoms_like_it_with_itself": 3, "bond_lengths_ang": {"N": [1.6, 1.69, 1.84], "species Cl": [2.37]}, "height_over_the_clean_face's_outermost_heavy_atom_ang": -0.4, "binding_energy_eV": {"r²SCAN": 107.54, "HSE06": 107.66, "PBEsol": 107.41}, "shifts": [{"from": "the substrate's own line", "eV": {"r²SCAN": 0.73, "HSE06": 0.85, "PBEsol": 0.69}, "initial-state_part_in_r²SCAN_eV": 0.83, "final-state_part_in_r²SCAN_eV": -0.1}], "in_r²SCAN": {"bader_charge_without_and_with_the_hole_e": [2.94, 2.69], "correction_for_the_hole's_images_already_included_eV": 1.87}}, {"line": "N 1s", "atom": "N4", "which_is": "surface N bonded to 3 Si, and to B of the species", "atoms_like_it_with_itself": 1, "bond_lengths_ang": {"Si": [1.84, 1.84, 1.84], "species B": [1.51]}, "height_over_the_clean_face's_outermost_heavy_atom_ang": -0.1, "binding_energy_eV": {"r²SCAN": 404.76, "HSE06": 404.83, "PBEsol": 404.84}, "shifts": [{"from": "the substrate's own line", "eV": {"r²SCAN": 2.12, "HSE06": 2.17, "PBEsol": 2.02}, "initial-state_part_in_r²SCAN_eV": 2.03, "final-state_part_in_r²SCAN_eV": 0.09}], "in_r²SCAN": {"bader_charge_without_and_with_the_hole_e": [-2.35, -1.8], "correction_for_the_hole's_images_already_included_eV": 1.93}}], "agreement_of_the_functionals": {"shifts_whose_sign_they_agree_on": 4, "shifts_whose_sign_they_disagree_on": 0, "their_mean_span": "0.10 eV, or 11% of the shifts' mean size"}, "clean_face's_top_atoms'_binding_energies_in_r²SCAN_eV": ["N bonded to 3 Si, 0.0 Å deep: 404.16", "Si bonded to 3 N, 0.5 Å deep: 107.24", "N bonded to 2 Si, 0.2 Å deep: 401.74", "Si bonded to 4 N, 1.6 Å deep: 106.64", "N bonded to 3 Si, 1.7 Å deep: 402.12", "N bonded to 3 Si, 1.7 Å deep: 402.98"], "structure": {"about": "In Å, with z along the outward normal. The atoms with lines are numbered, and the rest of the species and the slab's nearest atoms follow.", "cell_ang": [[13.158, 0.0, 0.0], [-6.579, 11.395, 0.0], [0.0, 0.0, 20.0]], "atoms": ["B1 0.00 0.00 0.00", "Cl2 1.67 0.77 0.44", "Si3 1.81 0.04 -1.81", "N4 0.00 0.00 -1.51", "Cl -1.50 1.05 0.45", "Cl -0.16 -1.83 0.44", "N 2.51 -1.39 -1.66", "N 2.15 1.05 -3.13", "Si -0.87 -1.59 -1.81", "Si -0.94 1.55 -1.82", "Si 1.73 0.19 -4.59", "Si 2.89 -2.22 -3.05", "N -2.46 -1.47 -1.66", "N -0.05 2.87 -1.66", "N -1.99 1.34 -3.13", "N -0.17 -2.39 -3.13", "N 0.00 0.00 -4.53", "Si 3.22 2.43 -3.05", "N 2.46 -1.38 -4.57", "N 4.13 2.39 -1.63", "Si -0.70 -1.59 -4.59", "Si -1.03 1.41 -4.59"]}, "run_times": ["the ground state of a slab in VASP, in PBEsol and then r²SCAN and then HSE06, with its answer to a field (127 atoms): 870 s on 16 vCPUs (Intel Xeon).", "a core hole of a slab in VASP, in PBEsol and then r²SCAN and then HSE06, 4 runs (127 atoms): 587 to 955 s each on 16 vCPUs (AMD EPYC, Intel Xeon)."]}